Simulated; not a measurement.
{"subject": "Diffusion of Ni along the Σ9 (221)[1-10] symmetric tilt boundary of Rh (fcc)", "series": ["Solutes and the host's own atoms diffusing along the Σ9 (221)[1-10] symmetric tilt boundary of Rh (fcc), in which the moving element changes", "Diffusion of Ni along grain boundaries of Rh (fcc), in which the boundary changes", "Diffusion of Ni along the Σ9 (221)[1-10] symmetric tilt boundary of metals, in which the host changes"], "method": "Plane-wave PAW r²SCAN, at a cutoff of 480 eV, with no spin–orbit coupling, zero-point energy, tunnelling or entropy. The periodic cell has 152 sites and one defect, 9.7 Å from its images. Its size is fixed, as are the atoms at its second boundary, 12.3 Å away. The perfect crystal's cell has 108 sites, and meshes that are about as dense. A learned potential proposed the defect's forms and the hops between them, some of several atoms at once, within about 4.5 Å of the boundary. An optimiser of ours then relaxed on r²SCAN's forces the forms that might be lowest, and the forms and saddles of the lowest routes, aiming at 0.03 eV/Å, on 4 k-points and with a Gaussian smearing of 0.25 eV. It passed by those of the host's hops that the potential, corrected by the case's DFT results, put about 0.3 eV or more under their route's top. Hops in which atoms pass from site to site in a ring round the cell were left out. Each relaxed hop was traced from end to end, in steps that move no atom by more than about 1 Å, so a short one may have no points but its ends and its top. No frequencies were calculated. Each energy is a single point on 28 k-points, with a search for lower electronic states, extrapolated from a smearing of 0.15 eV. There the program solves a few k-points and interpolates to the rest, and the search's trials take a coarser mesh. The other methods are such single points on r²SCAN's deciding structures, on 28 k-points, scaled to their own volume of Rh: PBEsol (360 eV, lengths × 0.9943) and RPBE (360 eV, lengths × 1.0142). Lengths, charges and moments are r²SCAN's. A route is a chain of hops that carries Ni on without end, at least partly along the named direction, and its migration barrier is its highest point over that defect's lowest form. A guest and its vacancy or extra atom travel together, within about half the cell's width, so routes on which they part are left out. Each activation energy counts from the lowest state in its own cell, so where the boundary binds the mover it can have a higher one than the crystal and still carry more. An activation energy adds the cost of forming that defect from the lowest state of Ni in the same cell, with the host's atoms taken from or given to the perfect crystal.", "known_errors": "In random cases without a gap, a second search, twice as hard and on another potential, changed the easiest direction's value by 0.03 eV on average (2% of the mean value), and by over 0.1 eV in 4 of 32, and the other direction's by 0.02 eV on average (1% of the mean value), and by over 0.1 eV in 3 of 32. In tests, mostly of metals' grain boundaries, a new search in a cell of about twice the area changed the easiest direction's value by 0.15 eV on average (8% of the mean value), and by over 0.1 eV in 7 of 12, and the other direction's by 0.13 eV on average (6% of the mean value), and by over 0.1 eV in 3 of 11. One ordered boundary or interface at 0 K isn't a real one, which is more disordered and has many routes.", "lab_check": "This sort missed its lab check, of activation energies in metals. Differences between guests in one metal were off by 0.41 eV, or 148% of their measured size. Differences between metals' self-diffusion were off by 0.50 eV, or 54% of their measured size. Most guests' measurements are of the triple product, which includes segregation, and were compared with the route's top over the guest in the perfect crystal. The median of three of our higher-energy boundaries stood for a polycrystal. Each was taken in its easiest direction, though a real polycrystal needs the harder ones too.", "clean_boundary": {"method": "r²SCAN", "crystal": "fcc", "sigma": 9, "disorientation_deg": 38.94, "energy_J_m2": 1.179, "excess_volume_A": 0.27, "work_of_separation_J_m2": 3.84, "roomiest_hole_radius_A": 2.08, "roomiest_hole_radius_in_the_bulk_A": 1.9, "repeat_in_coincidence_cells": 1, "found_by": "A search of 1,850 trials on interatomic potentials, ranked by the learned PET-MAD, varied the grains' slide, the boundary's number of atoms and its repeat, at the crystal's composition. r²SCAN relaxed the lowest candidates, and this is the lowest of those that ended soundly, or the simplest that ties with it."}, "in_the_perfect_crystal": [{"defect": "Ni on a site", "searched": {"PET-MAD": {"starts": 5, "forms": 1}, "r²SCAN": {"forms": 1}}, "forms": [{"form": "A", "Ni": {"neighbours_A": {"Rh": [2.67, 2.67, 2.67, 2.67, 2.67, 2.67, 2.67, 2.67, 2.67, 2.67, 2.67, 2.67]}, "next_atom_beyond_those_A": 3.79, "Voronoi_volume_A3": 13.4, "from_the_nearest_Rh_site_A": 0.0, "Bader_charge_e": 0.26, "moment_muB": 0.87}, "over_the_lowest_form_eV": {"r²SCAN": 0.0}}], "lowest_form_over_the_lowest_state_of_Ni_here_eV": {"r²SCAN": 0.0, "PBEsol": 0.0, "RPBE": 0.0}}, {"defect": "Ni in place of Rh, with one Rh vacancy", "searched": {"PET-MAD": {"starts": 20, "forms": 4, "paths": 9}, "r²SCAN": {"forms": 4, "paths": 2}}, "forms": [{"form": "A", "Ni": {"neighbours_A": {"Rh": [2.66, 2.66, 2.66, 2.67, 2.67, 2.67, 2.67, 2.67, 2.67, 2.67, 2.69, 2.69]}, "next_atom_beyond_those_A": 3.79, "Voronoi_volume_A3": 13.5, "from_the_nearest_Rh_site_A": 0.0, "Bader_charge_e": 0.25, "moment_muB": 0.81}, "emptiest_Rh_site_before_it_was_emptied": {"neighbours_A": {"Rh": [2.69, 2.69, 2.69, 2.69, 2.69, 2.69, 2.69, 2.69, 2.69, 2.69, 2.69, 2.69]}, "next_atom_beyond_those_A": 3.8, "Voronoi_volume_A3": 13.7}, "nearest_atom_to_that_site_now_A": 2.64, "Ni_to_that_A": 4.65, "over_the_lowest_form_eV": {"r²SCAN": 0.0}}, {"form": "B", "Ni": {"neighbours_A": {"Rh": [2.66, 2.66, 2.66, 2.66, 2.67, 2.67, 2.67, 2.67, 2.67, 2.67, 2.69, 2.69]}, "next_atom_beyond_those_A": 3.79, "Voronoi_volume_A3": 13.5, "from_the_nearest_Rh_site_A": 0.01, "Bader_charge_e": 0.28, "moment_muB": 0.91}, "emptiest_Rh_site_before_it_was_emptied": {"neighbours_A": {"Rh": [2.69, 2.69, 2.69, 2.69, 2.69, 2.69, 2.69, 2.69, 2.69, 2.69, 2.69, 2.69]}, "next_atom_beyond_those_A": 3.8, "Voronoi_volume_A3": 13.7}, "nearest_atom_to_that_site_now_A": 2.64, "Ni_to_that_A": 5.36, "over_the_lowest_form_eV": {"r²SCAN": 0.01}}, {"form": "C", "Ni": {"neighbours_A": {"Rh": [2.63, 2.63, 2.63, 2.63, 2.65, 2.65, 2.68, 2.68, 2.68, 2.68, 2.71]}, "next_atom_beyond_those_A": 3.74, "Voronoi_volume_A3": 14.3, "from_the_nearest_Rh_site_A": 0.03, "Bader_charge_e": 0.25, "moment_muB": 0.79}, "emptiest_Rh_site_before_it_was_emptied": {"neighbours_A": {"Rh": [2.69, 2.69, 2.69, 2.69, 2.69, 2.69, 2.69, 2.69, 2.69, 2.69, 2.69, 2.69]}, "next_atom_beyond_those_A": 3.8, "Voronoi_volume_A3": 13.7}, "nearest_atom_to_that_site_now_A": 2.63, "Ni_to_that_A": 2.65, "over_the_lowest_form_eV": {"r²SCAN": 0.05}}], "lowest_form_over_the_lowest_state_of_Ni_here_eV": {"r²SCAN": 1.8, "PBEsol": 2.03, "RPBE": 1.68}, "main_hops": [{"hop": 1, "between_forms": ["C", "C"], "atoms_that_move_A": [["Ni", 2.62]], "Ni_at_the_top": {"neighbours_A": {"Rh": [2.41, 2.41, 2.41, 2.41, 2.91, 2.91, 2.91, 2.91]}, "next_atom_beyond_those_A": 3.53, "Voronoi_volume_A3": 16.7, "Bader_charge_e": 0.37, "moment_muB": 1.08}, "top_over_its_two_ends_eV": {"r²SCAN": [1.12, 1.12]}, "top_over_the_lowest_form_eV": {"r²SCAN": 1.16}}, {"hop": 2, "between_forms": ["C", "C"], "atoms_that_move_A": [["Rh", 2.58]], "Rh_at_the_top": {"neighbours_A": {"Ni": [2.38], "Rh": [2.44, 2.47, 2.54, 2.78, 2.78, 3.04, 3.04]}, "next_atom_beyond_those_A": 3.4, "Voronoi_volume_A3": 17.1, "Bader_charge_e": 0.05, "moment_muB": 0.38}, "top_over_its_two_ends_eV": {"r²SCAN": [1.59, 1.59]}, "top_over_the_lowest_form_eV": {"r²SCAN": 1.63}}], "lowest_route_in_any_direction": {"hops_in_a_repeat": 4, "repeat_A": 2.69, "highest_hop": 2, "migration_barrier_eV": {"r²SCAN": 1.63, "PBEsol": 1.74, "RPBE": 1.52}}}, {"defect": "Ni as an interstitial, or on a site beside an interstitial Rh atom", "not_calculated": "The learned potential put this defect's forms, and any routes that it found, over 1 eV above another's."}], "at_the_boundary": [{"defect": "Ni on a site", "searched": {"PET-MAD": {"starts": 23, "forms": 7}, "r²SCAN": {"forms": 5}}, "forms": [{"form": "A", "Ni": {"height_A": 0.57, "neighbours_A": {"Rh": [2.43, 2.57, 2.57, 2.57, 2.61, 2.61, 2.61, 2.62, 2.68, 2.68]}, "next_atom_beyond_those_A": 3.67, "Voronoi_volume_A3": 13.5, "from_the_nearest_Rh_site_A": 0.03, "Bader_charge_e": 0.18, "moment_muB": 0.56}, "over_the_lowest_form_eV": {"r²SCAN": 0.0}}, {"form": "B", "Ni": {"height_A": 1.18, "neighbours_A": {"Rh": [2.46, 2.58, 2.59, 2.6, 2.62, 2.62, 2.67, 2.67, 2.7, 2.71]}, "next_atom_beyond_those_A": 3.37, "Voronoi_volume_A3": 14.3, "from_the_nearest_Rh_site_A": 0.08, "Bader_charge_e": 0.23, "moment_muB": 0.61}, "over_the_lowest_form_eV": {"r²SCAN": 0.03}}, {"form": "C", "Ni": {"height_A": 4.26, "neighbours_A": {"Rh": [2.65, 2.65, 2.66, 2.66, 2.66, 2.66, 2.67, 2.67, 2.67, 2.68, 2.68, 2.68]}, "next_atom_beyond_those_A": 3.77, "Voronoi_volume_A3": 13.4, "from_the_nearest_Rh_site_A": 0.01, "Bader_charge_e": 0.25, "moment_muB": 0.79}, "over_the_lowest_form_eV": {"r²SCAN": 0.09}}], "lowest_form_over_the_lowest_state_of_Ni_here_eV": {"r²SCAN": 0.0, "PBEsol": 0.0, "RPBE": 0.0}}, {"defect": "Ni in place of Rh, with one Rh vacancy", "searched": {"PET-MAD": {"starts": 176, "forms": 150, "paths": 204}, "r²SCAN": {"forms": 22, "paths": 11, "further_tops_looked_at": 4}}, "forms": [{"form": "A", "Ni": {"height_A": 0.57, "neighbours_A": {"Rh": [2.44, 2.56, 2.56, 2.58, 2.58, 2.59, 2.6, 2.6, 2.68, 2.77]}, "next_atom_beyond_those_A": 3.65, "Voronoi_volume_A3": 13.5, "from_the_nearest_Rh_site_A": 0.02, "Bader_charge_e": 0.18, "moment_muB": 0.55}, "emptiest_Rh_site_before_it_was_emptied": {"height_A": 1.1, "neighbours_A": {"Rh": [2.49, 2.6, 2.6, 2.67, 2.67, 2.69, 2.69, 2.69, 2.76, 2.76]}, "next_atom_beyond_those_A": 3.26, "Voronoi_volume_A3": 14.9}, "nearest_atom_to_that_site_now_A": 2.36, "Ni_to_that_A": 4.61, "over_the_lowest_form_eV": {"r²SCAN": 0.0}}, {"form": "B", "Ni": {"height_A": 0.56, "neighbours_A": {"Rh": [2.42, 2.54, 2.57, 2.57, 2.61, 2.61, 2.61, 2.61, 2.68, 2.68]}, "next_atom_beyond_those_A": 3.68, "Voronoi_volume_A3": 13.4, "from_the_nearest_Rh_site_A": 0.03, "Bader_charge_e": 0.18, "moment_muB": 0.59}, "emptiest_Rh_site_before_it_was_emptied": {"height_A": 1.1, "neighbours_A": {"Rh": [2.49, 2.6, 2.6, 2.67, 2.67, 2.69, 2.69, 2.69, 2.76, 2.76]}, "next_atom_beyond_those_A": 3.26, "Voronoi_volume_A3": 14.9}, "nearest_atom_to_that_site_now_A": 2.34, "Ni_to_that_A": 5.92, "over_the_lowest_form_eV": {"r²SCAN": 0.01}}, {"form": "C", "Ni": {"height_A": 0.56, "neighbours_A": {"Rh": [2.41, 2.54, 2.56, 2.57, 2.6, 2.6, 2.61, 2.61, 2.67, 2.68]}, "next_atom_beyond_those_A": 3.65, "Voronoi_volume_A3": 13.3, "from_the_nearest_Rh_site_A": 0.04, "Bader_charge_e": 0.17, "moment_muB": 0.62}, "emptiest_Rh_site_before_it_was_emptied": {"height_A": 1.1, "neighbours_A": {"Rh": [2.49, 2.6, 2.6, 2.67, 2.67, 2.69, 2.69, 2.69, 2.76, 2.76]}, "next_atom_beyond_those_A": 3.26, "Voronoi_volume_A3": 14.9}, "nearest_atom_to_that_site_now_A": 2.34, "Ni_to_that_A": 3.66, "over_the_lowest_form_eV": {"r²SCAN": 0.03}}, {"form": "D", "Ni": {"height_A": 1.13, "neighbours_A": {"Rh": [2.5, 2.58, 2.59, 2.63, 2.64, 2.65, 2.67, 2.68, 2.68, 2.69]}, "next_atom_beyond_those_A": 3.31, "Voronoi_volume_A3": 14.5, "from_the_nearest_Rh_site_A": 0.04, "Bader_charge_e": 0.26, "moment_muB": 0.76}, "emptiest_Rh_site_before_it_was_emptied": {"height_A": 1.1, "neighbours_A": {"Rh": [2.49, 2.6, 2.6, 2.67, 2.67, 2.69, 2.69, 2.69, 2.76, 2.76]}, "next_atom_beyond_those_A": 3.26, "Voronoi_volume_A3": 14.9}, "nearest_atom_to_that_site_now_A": 2.36, "Ni_to_that_A": 4.78, "over_the_lowest_form_eV": {"r²SCAN": 0.08}}, {"form": "E", "Ni": {"height_A": 1.2, "neighbours_A": {"Rh": [2.44, 2.55, 2.56, 2.57, 2.6, 2.6, 2.67, 2.69, 2.7]}, "next_atom_beyond_those_A": 3.4, "Voronoi_volume_A3": 15.1, "from_the_nearest_Rh_site_A": 0.1, "Bader_charge_e": 0.23, "moment_muB": 0.6}, "emptiest_Rh_site_before_it_was_emptied": {"height_A": 1.1, "neighbours_A": {"Rh": [2.49, 2.6, 2.6, 2.67, 2.67, 2.69, 2.69, 2.69, 2.76, 2.76]}, "next_atom_beyond_those_A": 3.26, "Voronoi_volume_A3": 14.9}, "nearest_atom_to_that_site_now_A": 2.35, "Ni_to_that_A": 2.7, "over_the_lowest_form_eV": {"r²SCAN": 0.11}}, {"form": "F", "Ni": {"height_A": 0.07, "neighbours_A": {"Rh": [2.71, 2.72, 2.75, 2.77, 2.77, 2.82, 2.83, 2.87, 2.88, 3.1, 3.11]}, "next_atom_beyond_those_A": 3.48, "Voronoi_volume_A3": 17.7, "from_the_nearest_Rh_site_A": 1.11, "Bader_charge_e": 0.41, "moment_muB": 1.19}, "emptiest_Rh_site_before_it_was_emptied": {"height_A": 0.55, "neighbours_A": {"Rh": [2.49, 2.6, 2.6, 2.62, 2.64, 2.64, 2.65, 2.65, 2.69, 2.69]}, "next_atom_beyond_those_A": 3.67, "Voronoi_volume_A3": 14.1}, "nearest_atom_to_that_site_now_A": 1.59, "Ni_to_that_A": 1.59, "over_the_lowest_form_eV": {"r²SCAN": 0.22}}, {"form": "G", "Ni": {"height_A": 1.3, "neighbours_A": {"Rh": [2.32, 2.51, 2.51, 2.54, 2.55, 2.55, 2.68, 2.68, 2.75, 2.75]}, "next_atom_beyond_those_A": 3.4, "Voronoi_volume_A3": 13.2, "from_the_nearest_Rh_site_A": 0.21, "Bader_charge_e": 0.2, "moment_muB": 0.5}, "emptiest_Rh_site_before_it_was_emptied": {"height_A": 1.1, "neighbours_A": {"Rh": [2.49, 2.6, 2.6, 2.67, 2.67, 2.69, 2.69, 2.69, 2.76, 2.76]}, "next_atom_beyond_those_A": 3.26, "Voronoi_volume_A3": 14.9}, "nearest_atom_to_that_site_now_A": 1.54, "Ni_to_that_A": 4.94, "host_atoms_well_off_their_sites": 1, "over_the_lowest_form_eV": {"r²SCAN": 0.77}}], "lowest_form_over_the_lowest_state_of_Ni_here_eV": {"r²SCAN": 1.39, "PBEsol": 1.56, "RPBE": 1.26}, "main_hops": [{"hop": 1, "between_forms": ["E", "E"], "atoms_that_move_A": [["Ni", 2.71]], "Ni_at_the_top": {"height_A": 1.04, "neighbours_A": {"Rh": [2.4, 2.42, 2.47, 2.51, 2.53, 2.87, 2.9]}, "next_atom_beyond_those_A": 3.37, "Voronoi_volume_A3": 16.9, "Bader_charge_e": 0.31, "moment_muB": 0.84}, "top_over_its_two_ends_eV": {"r²SCAN": [0.65, 0.65]}, "top_over_the_lowest_form_eV": {"r²SCAN": 0.76}}, {"hop": 2, "between_forms": ["one that isn't listed", "D"], "atoms_that_move_A": [["Rh", 2.32], ["Rh", 0.94]], "Rh_at_the_top": {"height_A": 0.38, "neighbours_A": {"Rh": [2.41, 2.49, 2.56, 2.61, 2.61, 2.65]}, "next_atom_beyond_those_A": 3.05, "Voronoi_volume_A3": 16.5, "Bader_charge_e": 0.02, "moment_muB": 0.05}, "top_over_the_lowest_form_eV": {"r²SCAN": 0.82}}, {"hop": 3, "between_forms": ["one that isn't listed", "one that isn't listed"], "atoms_that_move_A": [["Rh", 2.4], ["Rh", 0.92]], "Rh_at_the_top": {"height_A": 0.35, "neighbours_A": {"Rh": [2.41, 2.49, 2.55, 2.62, 2.63, 2.64]}, "next_atom_beyond_those_A": 3.06, "Voronoi_volume_A3": 16.4, "Bader_charge_e": 0.02, "moment_muB": 0.01}, "top_over_the_lowest_form_eV": {"r²SCAN": 0.87}}, {"hop": 4, "between_forms": ["D", "G"], "atoms_that_move_A": [["Rh", 1.5]], "Rh_at_the_top": {"height_A": 0.56, "neighbours_A": {"Rh": [2.46, 2.47, 2.63, 2.73, 2.79, 2.86, 2.89, 2.95]}, "next_atom_beyond_those_A": 3.27, "Voronoi_volume_A3": 17.8, "Bader_charge_e": 0.07, "moment_muB": 0.1}, "top_over_its_two_ends_eV": {"r²SCAN": [0.79, 0.09]}, "top_over_the_lowest_form_eV": {"r²SCAN": 0.87}}, {"hop": 5, "between_forms": ["F", "D"], "atoms_that_move_A": [["Rh", 2.41], ["Ni", 1.13]], "Ni_at_the_top": {"height_A": 0.08, "neighbours_A": {"Rh": [2.59, 2.67, 2.69, 2.72, 2.75, 2.78, 2.8, 2.8, 2.88, 2.95, 3.13, 3.23]}, "next_atom_beyond_those_A": 3.55, "Voronoi_volume_A3": 16.3, "Bader_charge_e": 0.37, "moment_muB": 1.09}, "top_over_its_two_ends_eV": {"r²SCAN": [0.67, 0.81]}, "top_over_the_lowest_form_eV": {"r²SCAN": 0.89}}], "lowest_route_along_[1-10]": {"hops_in_a_repeat": 7, "repeat_A": {"[1-10]": 2.69, "[11-4]": 0.0}, "highest_hop": 4, "migration_barrier_eV": {"r²SCAN": 0.87, "PBEsol": 0.93, "RPBE": 0.82}}, "lowest_route_along_[11-4]": {"hops_in_a_repeat": 22, "repeat_A": {"[1-10]": 2.69, "[11-4]": 8.06}, "highest_hop": 5, "migration_barrier_eV": {"r²SCAN": 0.89, "PBEsol": 1.03, "RPBE": 0.87}}}, {"defect": "Ni as an interstitial, or on a site beside an interstitial Rh atom", "searched": {"PET-MAD": {"starts": 139, "forms": 24, "paths": 271}, "r²SCAN": {"forms": 4, "paths": 6, "further_tops_looked_at": 2}}, "forms": [{"form": "A", "Ni": {"height_A": 0.45, "neighbours_A": {"Rh": [2.28, 2.3, 2.3, 2.35, 2.44, 2.44, 2.5, 2.5]}, "next_atom_beyond_those_A": 3.34, "Voronoi_volume_A3": 11.7, "from_the_nearest_Rh_site_A": 2.04, "Bader_charge_e": 0.16, "moment_muB": 0.25}, "over_the_lowest_form_eV": {"r²SCAN": 0.0}}, {"form": "B", "Ni": {"height_A": 0.64, "neighbours_A": {"Rh": [2.37, 2.37, 2.44, 2.45, 2.66, 2.66, 2.67, 2.87, 2.87]}, "next_atom_beyond_those_A": 3.17, "Voronoi_volume_A3": 13.8, "from_the_nearest_Rh_site_A": 0.37, "Bader_charge_e": 0.19, "moment_muB": 0.0}, "Rh_atom_farthest_off_a_site": {"height_A": 0.31, "neighbours_A": {"Rh": [2.35, 2.35, 2.42, 2.51, 2.51, 2.6, 2.6], "Ni": [2.37]}, "next_atom_beyond_those_A": 3.29, "Voronoi_volume_A3": 12.7, "from_the_nearest_Rh_site_A": 1.97}, "Ni_to_that_A": 2.37, "host_atoms_well_off_their_sites": 1, "over_the_lowest_form_eV": {"r²SCAN": 1.06}}, {"form": "C", "Ni": {"height_A": 0.54, "neighbours_A": {"Rh": [2.48, 2.52, 2.56, 2.58, 2.61, 2.61, 2.62, 2.65, 2.65, 2.78, 2.86]}, "next_atom_beyond_those_A": 3.69, "Voronoi_volume_A3": 13.4, "from_the_nearest_Rh_site_A": 0.07, "Bader_charge_e": 0.18, "moment_muB": 0.52}, "Rh_atom_farthest_off_a_site": {"height_A": 0.36, "neighbours_A": {"Rh": [2.32, 2.37, 2.38, 2.45, 2.51, 2.55, 2.58], "Ni": [2.48]}, "next_atom_beyond_those_A": 3.3, "Voronoi_volume_A3": 12.7, "from_the_nearest_Rh_site_A": 1.93}, "Ni_to_that_A": 2.48, "host_atoms_well_off_their_sites": 1, "over_the_lowest_form_eV": {"r²SCAN": 1.17}}], "lowest_form_over_the_lowest_state_of_Ni_here_eV": {"r²SCAN": 0.75, "PBEsol": 0.87, "RPBE": 0.77}, "main_hops": [{"hop": 1, "between_forms": ["A", "A"], "atoms_that_move_A": [["Ni", 2.7]], "Ni_at_the_top": {"height_A": 0.77, "neighbours_A": {"Rh": [2.2, 2.23, 2.35, 2.35, 2.36, 2.61, 2.62]}, "next_atom_beyond_those_A": 3.16, "Voronoi_volume_A3": 12.6, "Bader_charge_e": 0.21, "moment_muB": 0.54}, "top_over_its_two_ends_eV": {"r²SCAN": [0.95, 0.95]}, "top_over_the_lowest_form_eV": {"r²SCAN": 0.95}}, {"hop": 2, "between_forms": ["A", "C"], "atoms_that_move_A": [["Rh", 2.29], ["Ni", 2.16]], "Ni_at_the_top": {"height_A": 0.14, "neighbours_A": {"Rh": [2.34, 2.34, 2.37, 2.41, 2.41]}, "next_atom_beyond_those_A": 2.67, "Voronoi_volume_A3": 13.4, "Bader_charge_e": 0.18, "moment_muB": 0.39}, "top_over_its_two_ends_eV": {"r²SCAN": [1.93, 0.76]}, "top_over_the_lowest_form_eV": {"r²SCAN": 1.93}}, {"hop": 3, "between_forms": ["C", "B"], "atoms_that_move_A": [["Rh", 2.33], ["Rh", 2.25], ["Rh", 1.95]], "Rh_at_the_top": {"height_A": 1.69, "neighbours_A": {"Rh": [2.36, 2.44, 2.48, 2.49, 2.5, 2.71, 2.79, 2.82, 2.83], "Ni": [2.83]}, "next_atom_beyond_those_A": 3.22, "Voronoi_volume_A3": 13.5, "Bader_charge_e": -0.01, "moment_muB": 0.09}, "top_over_its_two_ends_eV": {"r²SCAN": [0.97, 1.08]}, "top_over_the_lowest_form_eV": {"r²SCAN": 2.14}}], "lowest_route_along_[1-10]": {"hops_in_a_repeat": 1, "repeat_A": {"[1-10]": 2.69, "[11-4]": 0.0}, "highest_hop": 1, "migration_barrier_eV": {"r²SCAN": 0.95, "PBEsol": 1.02, "RPBE": 0.87}}, "lowest_route_along_[11-4]": {"hops_in_a_repeat": 6, "repeat_A": {"[1-10]": 2.69, "[11-4]": 8.06}, "highest_hop": 3, "migration_barrier_eV": {"r²SCAN": 2.14, "PBEsol": 2.25, "RPBE": 1.89}}}], "result": {"in the perfect crystal": {"carried_in_r²SCAN_by": "Ni in place of Rh, with one Rh vacancy", "activation_energy_eV": {"r²SCAN": 3.43, "PBEsol": 3.77, "RPBE": 3.19}}, "along [1-10]": {"carried_in_r²SCAN_by": "Ni as an interstitial, or on a site beside an interstitial Rh atom", "activation_energy_eV": {"r²SCAN": 1.7, "PBEsol": 1.89, "RPBE": 1.64}}, "along [11-4]": {"carried_in_r²SCAN_by": "Ni in place of Rh, with one Rh vacancy", "activation_energy_eV": {"r²SCAN": 2.28, "PBEsol": 2.59, "RPBE": 2.13}}, "segregation_energy_eV_negative_if_bound": {"r²SCAN": -0.1, "PBEsol": -0.18, "RPBE": -0.13}, "easiest_top_over_the_lowest_state_in_the_perfect_crystal_eV": {"r²SCAN": 1.6, "PBEsol": 1.71, "RPBE": 1.51}, "easiest_direction_less_the_perfect_crystal_eV": {"r²SCAN": -1.73, "PBEsol": -1.88, "RPBE": -1.55}, "agreement": "The methods agree on the sign. In r²SCAN, PBEsol and RPBE the activation energy is lower along the boundary. They span 0.33 eV, or 18% of the largest.", "with_the_segregation_energy_counted": {"about": "That difference plus the segregation energy is the change in the activation energy of the flux of Ni, while it's dilute and in equilibrium with the perfect crystal. A strongly bound one soon fills its sites, and then gains less.", "easiest_direction_less_the_perfect_crystal_eV": {"r²SCAN": -1.83, "PBEsol": -2.06, "RPBE": -1.68}, "agreement": "The methods agree on the sign. In r²SCAN, PBEsol and RPBE that flux has a lower activation energy along the boundary. They span 0.38 eV, or 18% of the largest."}, "log10_rates": {"about": "The common logarithm of (kT/h) exp(−E/kT), per second, with that activation energy as E. The prefactor is assumed, and entropies and correlation are left out, so it may be off by a few powers of ten.", "at_100_C": {"easiest direction": {"r²SCAN": -10.1, "PBEsol": -12.6, "RPBE": -9.3, "spread": 3.3}, "perfect crystal": {"r²SCAN": -33.4, "PBEsol": -38.0, "RPBE": -30.2, "spread": 7.8}}, "at_400_C": {"easiest direction": {"r²SCAN": 0.4, "PBEsol": -1.0, "RPBE": 0.9, "spread": 1.9}, "perfect crystal": {"r²SCAN": -12.5, "PBEsol": -15.1, "RPBE": -10.7, "spread": 4.4}}}}, "structures": {"of": "Ni as an interstitial, or on a site beside an interstitial Rh atom, at the boundary, relaxed in r²SCAN", "cell_A": [[5.3749, 8.0623, 0.0], [-5.3749, 8.0623, 0.0], [0.0, 0.0, 24.6096]], "boundary_at_z_A": 12.3, "symbols": "Rh Rh Rh Rh Rh Rh Rh Rh Rh Rh Rh Rh Rh Rh Rh Rh Rh Rh Rh Rh Rh Rh Rh Rh Rh Rh Rh Rh Rh Rh Rh Rh Rh Rh Rh Rh Rh Rh Rh Rh Rh Rh Rh Rh Rh Rh Rh Rh Rh Rh Rh Rh Rh Rh Rh Rh Rh Rh Rh Rh Rh Rh Rh Rh Rh Rh Rh Rh Rh Rh Rh Rh Rh Rh Rh Rh Rh Rh Rh Rh Rh Rh Rh Rh Rh Rh Rh Rh Rh Rh Rh Rh Rh Rh Rh Rh Rh Rh Rh Rh Rh Rh Rh Rh Rh Rh Rh Rh Rh Rh Rh Rh Rh Rh Rh Rh Rh Rh Rh Rh Rh Rh Rh Rh Rh Rh Rh Rh Rh Rh Rh Rh Rh Rh Rh Rh Rh Rh Rh Rh Rh Rh Rh Rh Rh Rh Rh Rh Rh Rh Rh Rh Ni", "lowest_form_A": [[-2.02, 10.11, 0.55], [-0.67, 12.27, 1.1], [-2.02, 14.61, 1.68], [-0.67, 10.58, 22.92], [-2.02, 8.24, 23.51], [-0.67, 14.14, 24.06], [0.67, 2.05, 0.55], [2.02, 4.21, 1.1], [0.67, 6.54, 1.68], [2.02, 2.51, 22.92], [0.67, 0.18, 23.51], [2.02, 6.08, 24.06], [0.67, 10.11, 0.55], [2.02, 12.27, 1.1], [0.67, 14.61, 1.68], [2.02, 10.58, 22.92], [0.67, 8.24, 23.51], [2.02, 14.14, 24.06], [3.36, 10.11, 0.55], [4.7, 12.27, 1.1], [3.36, 14.61, 1.68], [4.7, 10.58, 22.92], [3.36, 8.24, 23.51], [4.7, 14.14, 24.06], [-0.67, 8.73, 2.35], [-2.02, 10.98, 3.0], [-0.67, 13.23, 3.6], [-2.02, 15.46, 4.23], [-0.67, 9.63, 4.88], [-2.02, 11.89, 5.49], [-0.67, 14.11, 6.13], [-2.02, 8.27, 6.74], [-0.67, 10.53, 7.38], [-2.01, 12.77, 8.0], [-0.66, 15.0, 8.66], [-2.01, 9.16, 9.26], [-0.67, 11.44, 9.92], [-2.0, 13.68, 10.54], [-0.68, 15.94, 11.19], [-2.0, 10.04, 11.76], [-0.69, 14.06, 12.86], [-1.9, 11.84, 13.61], [-0.67, 9.55, 14.0], [-2.01, 15.45, 14.71], [-0.66, 13.22, 15.37], [-2.02, 10.94, 15.99], [-0.67, 8.73, 16.58], [-2.02, 14.55, 17.24], [-0.67, 12.29, 17.85], [-2.02, 10.07, 18.5], [-0.67, 15.92, 19.11], [-2.02, 13.66, 19.72], [-0.67, 11.42, 20.38], [-2.02, 9.19, 21.02], [-0.67, 15.01, 21.61], [-2.02, 12.76, 22.26], [2.02, 0.66, 2.33], [0.67, 2.92, 3.0], [2.02, 5.17, 3.59], [0.67, 7.39, 4.23], [2.02, 1.56, 4.84], [0.67, 3.82, 5.49], [2.02, 6.06, 6.12], [0.68, 0.21, 6.75], [2.02, 2.44, 7.31], [0.66, 4.71, 8.0], [2.02, 6.95, 8.65], [0.67, 1.1, 9.26], [2.02, 3.29, 9.71], [0.66, 5.62, 10.54], [2.02, 7.93, 11.16], [0.65, 1.98, 11.76], [2.01, 6.18, 12.89], [0.55, 3.78, 13.61], [2.01, 1.52, 14.01], [0.66, 7.39, 14.71], [2.02, 5.13, 15.36], [0.67, 2.88, 15.99], [2.02, 0.66, 16.58], [0.67, 6.49, 17.24], [2.01, 4.23, 17.86], [0.67, 2.01, 18.5], [2.02, 7.86, 19.11], [0.67, 5.6, 19.72], [2.01, 3.36, 20.39], [0.67, 1.13, 21.02], [2.01, 6.95, 21.6], [0.67, 4.7, 22.26], [2.02, 8.73, 2.36], [0.67, 10.98, 3.0], [2.02, 13.23, 3.6], [0.67, 15.45, 4.22], [2.02, 9.63, 4.89], [0.67, 11.89, 5.51], [2.02, 14.11, 6.13], [0.67, 8.28, 6.77], [2.02, 10.53, 7.39], [0.68, 12.77, 8.04], [2.02, 14.99, 8.67], [0.67, 9.19, 9.28], [2.01, 11.44, 9.93], [0.66, 13.62, 10.62], [2.01, 15.95, 11.19], [0.67, 10.07, 11.75], [2.01, 14.08, 12.86], [0.69, 11.92, 13.42], [2.01, 9.57, 13.99], [0.67, 15.45, 14.69], [2.02, 13.22, 15.34], [0.67, 10.95, 15.93], [2.01, 8.73, 16.57], [0.68, 14.56, 17.24], [2.01, 12.3, 17.84], [0.67, 10.08, 18.47], [2.02, 15.92, 19.12], [0.67, 13.66, 19.72], [2.01, 11.42, 20.38], [0.67, 9.2, 21.01], [2.01, 15.01, 21.61], [0.67, 12.76, 22.26], [4.7, 8.73, 2.35], [3.36, 10.98, 3.0], [4.7, 13.23, 3.6], [3.36, 15.45, 4.22], [4.7, 9.63, 4.88], [3.36, 11.89, 5.51], [4.7, 14.11, 6.13], [3.36, 8.28, 6.76], [4.7, 10.53, 7.38], [3.36, 12.77, 8.04], [4.69, 15.0, 8.66], [3.36, 9.19, 9.28], [4.7, 11.44, 9.92], [3.36, 13.62, 10.62], [4.7, 15.94, 11.19], [3.36, 10.07, 11.75], [4.71, 14.06, 12.86], [3.34, 11.92, 13.42], [4.69, 9.55, 14.0], [3.36, 15.45, 14.69], [4.69, 13.23, 15.37], [3.35, 10.95, 15.93], [4.7, 8.73, 16.58], [3.35, 14.56, 17.24], [4.7, 12.29, 17.85], [3.36, 10.07, 18.47], [4.7, 15.92, 19.11], [3.36, 13.66, 19.72], [4.7, 11.42, 20.38], [3.36, 9.2, 21.01], [4.7, 15.01, 21.61], [3.36, 12.76, 22.26], [2.01, 4.07, 11.85]], "top_of_the_easiest_route_A": [[-2.02, 10.11, 0.55], [-0.67, 12.27, 1.1], [-2.02, 14.61, 1.68], [-0.67, 10.58, 22.92], [-2.02, 8.24, 23.51], [-0.67, 14.14, 24.06], [0.67, 2.05, 0.55], [2.02, 4.21, 1.1], [0.67, 6.54, 1.68], [2.02, 2.51, 22.92], [0.67, 0.18, 23.51], [2.02, 6.08, 24.06], [0.67, 10.11, 0.55], [2.02, 12.27, 1.1], [0.67, 14.61, 1.68], [2.02, 10.58, 22.92], [0.67, 8.24, 23.51], [2.02, 14.14, 24.06], [3.36, 10.11, 0.55], [4.7, 12.27, 1.1], [3.36, 14.61, 1.68], [4.7, 10.58, 22.92], [3.36, 8.24, 23.51], [4.7, 14.14, 24.06], [-0.67, 8.73, 2.35], [-2.02, 11.0, 3.0], [-0.67, 13.24, 3.6], [-2.02, 15.47, 4.23], [-0.68, 9.65, 4.86], [-2.02, 11.91, 5.5], [-0.67, 14.14, 6.12], [-2.02, 8.29, 6.76], [-0.68, 10.54, 7.36], [-2.02, 12.81, 8.05], [-0.62, 15.06, 8.6], [-2.02, 9.18, 9.28], [-0.61, 11.4, 9.82], [-2.02, 14.1, 10.43], [-0.64, 16.06, 11.31], [-2.02, 9.87, 11.87], [-0.69, 14.03, 12.85], [-2.02, 11.78, 13.73], [-0.66, 9.54, 14.05], [-2.02, 15.42, 14.68], [-0.66, 13.19, 15.38], [-2.02, 10.89, 16.06], [-0.67, 8.69, 16.59], [-2.02, 14.54, 17.24], [-0.67, 12.27, 17.87], [-2.02, 10.04, 18.53], [-0.67, 15.91, 19.11], [-2.02, 13.64, 19.72], [-0.67, 11.41, 20.39], [-2.02, 9.18, 21.03], [-0.67, 15.0, 21.6], [-2.02, 12.76, 22.26], [2.02, 0.67, 2.35], [0.67, 2.93, 3.0], [2.01, 5.18, 3.6], [0.66, 7.4, 4.23], [2.02, 1.59, 4.86], [0.67, 3.84, 5.5], [2.01, 6.07, 6.12], [0.69, 0.24, 6.74], [2.02, 2.48, 7.36], [0.67, 4.73, 8.02], [1.96, 7.0, 8.6], [0.68, 1.12, 9.28], [1.94, 3.34, 9.82], [0.7, 5.58, 10.59], [1.98, 7.99, 11.31], [0.73, 2.04, 11.76], [2.03, 5.97, 12.85], [0.67, 3.83, 13.46], [2.0, 1.47, 14.05], [0.68, 7.36, 14.68], [2.01, 5.13, 15.38], [0.66, 2.86, 15.94], [2.01, 0.63, 16.59], [0.67, 6.48, 17.24], [2.01, 4.21, 17.87], [0.67, 1.99, 18.48], [2.02, 7.84, 19.11], [0.67, 5.58, 19.72], [2.01, 3.34, 20.39], [0.67, 1.12, 21.01], [2.01, 6.94, 21.6], [0.67, 4.69, 22.26], [2.01, 8.74, 2.35], [0.67, 10.99, 3.0], [2.02, 13.24, 3.6], [0.68, 15.47, 4.22], [2.01, 9.65, 4.88], [0.67, 11.9, 5.5], [2.02, 14.12, 6.13], [0.65, 8.3, 6.74], [2.02, 10.54, 7.39], [0.67, 12.79, 8.03], [2.02, 15.0, 8.66], [0.66, 9.19, 9.28], [2.01, 11.46, 9.93], [0.64, 13.64, 10.58], [2.0, 15.92, 11.17], [0.61, 10.1, 11.76], [2.0, 14.04, 12.85], [0.67, 11.89, 13.46], [2.01, 9.54, 13.96], [0.66, 15.42, 14.68], [2.02, 13.19, 15.35], [0.68, 10.92, 15.94], [2.02, 8.71, 16.56], [0.67, 14.54, 17.24], [2.02, 12.27, 17.84], [0.67, 10.05, 18.48], [2.02, 15.9, 19.12], [0.67, 13.64, 19.72], [2.02, 11.41, 20.38], [0.67, 9.19, 21.01], [2.01, 15.0, 21.61], [0.67, 12.76, 22.26], [4.7, 8.74, 2.35], [3.36, 10.99, 3.0], [4.7, 13.24, 3.6], [3.36, 15.46, 4.23], [4.7, 9.65, 4.88], [3.36, 11.9, 5.51], [4.7, 14.12, 6.13], [3.36, 8.3, 6.75], [4.7, 10.54, 7.39], [3.36, 12.78, 8.04], [4.7, 15.0, 8.66], [3.36, 9.2, 9.3], [4.7, 11.46, 9.93], [3.36, 13.62, 10.61], [4.72, 15.91, 11.17], [3.36, 10.13, 11.75], [4.71, 14.05, 12.85], [3.36, 11.91, 13.44], [4.7, 9.54, 13.96], [3.36, 15.41, 14.69], [4.7, 13.19, 15.35], [3.36, 10.93, 15.92], [4.7, 8.71, 16.56], [3.36, 14.53, 17.24], [4.7, 12.28, 17.84], [3.36, 10.06, 18.47], [4.7, 15.9, 19.12], [3.36, 13.64, 19.73], [4.7, 11.41, 20.38], [3.36, 9.19, 21.01], [4.7, 15.0, 21.61], [3.36, 12.75, 22.26], [3.34, 4.14, 11.53]]}, "run_times": ["search for forms and paths on the learned potential PET-MAD, 21 runs (107 to 153 atoms): 2 to 1,786 s each on 8 vCPUs (AMD EPYC, Intel Xeon).", "search for forms and paths on the learned potential PET-MAD, 2 runs (151 to 153 atoms): 1,045 to 1,444 s each on 16 vCPUs (AMD EPYC).", "force constants on the learned potential PET-MAD, from which DFT's optimiser starts, 36 runs (151 to 153 atoms): 42 to 138 s each on 8 vCPUs (AMD EPYC, Intel Xeon).", "r²SCAN relaxations of forms, paths and saddles in the DFT code, 39 runs (151 to 153 atoms): 22 to 122 s each on one H100.", "r²SCAN single point, with a search for lower electronic states, in the DFT code, 29 runs (107 to 153 atoms): 32 to 62 s each on one H100.", "PBEsol stresses of the perfect crystal, for its lattice, in the DFT code (1 atoms): 6 s on 16 vCPUs (AMD EPYC).", "PBEsol single point, with a search for lower electronic states, in the DFT code, 15 runs (107 to 153 atoms): 19 to 43 s each on one H100.", "RPBE stresses of the perfect crystal, for its lattice, in the DFT code (1 atoms): 5 s on 16 vCPUs (AMD EPYC).", "RPBE single point, with a search for lower electronic states, in the DFT code, 15 runs (107 to 153 atoms): 21 to 37 s each on one H100.", "PBEsol single point, with a search for lower electronic states, in the DFT code (152 atoms): 22 s on one H200.", "RPBE single point, with a search for lower electronic states, in the DFT code (152 atoms): 24 s on one H200.", "r²SCAN relaxations of forms, paths and saddles in the DFT code (108 atoms): 452 s on 16 vCPUs (Intel Xeon 6975P-C).", "r²SCAN relaxations of forms, paths and saddles in the DFT code, 5 runs (107 atoms): 897 to 2,401 s each on 8 vCPUs (AMD EPYC 9755).", "PBEsol single point, with a search for lower electronic states, in the DFT code (108 atoms): 139 s on 8 vCPUs (AMD EPYC).", "RPBE single point, with a search for lower electronic states, in the DFT code (108 atoms): 259 s on 8 vCPUs (AMD EPYC)."]}